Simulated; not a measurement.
{"formula": "Sc3NiZn2", "space_group": "P4/mmm", "property": "Bader charges", "method": {"name": "r²SCAN, with Bader's analysis of the density", "program": "our DFT code", "known_error": "In our tests on over 100 crystals, our DFT code's and VASP's mean charges of an element differed by 0.01 e in the median, and by about 0.3 e at most, in perchlorates, where our DFT code's match a calculation with all the electrons."}, "notes": ["A Bader charge is not an oxidation state: in a salt it's usually smaller, and in an alloy it also counts how the atoms share the space.", "Our own script averages the atoms' charges, and gives any maximum of the density on a bond between two like atoms of a non-metal or metalloid to those atoms.", "Electrons between the atoms, as in an electride, count as an atom's unless the density has a maximum there."], "values": {"mean_charges_e": {"Sc": 1.46, "Ni": -1.68, "Zn": -1.35}, "mean_basin_volumes_Å3": {"Sc": 11.8, "Ni": 22.2, "Zn": 23.6}}, "structure": {"cell": {"a": 3.25, "c": 9.926}, "sites": [["Sc", "1a", 0, 0, 0], ["Sc", "2g", 0, 0, 0.3474], ["Ni", "1d", 0.5, 0.5, 0.5], ["Zn", "2h", 0.5, 0.5, 0.1718]], "relaxed_in": "r²SCAN", "starting_structure": "a calculated one from the Alexandria database"}, "ground_state": {"method": "r²SCAN", "program": "our DFT code", "energy_above_hull_meV_per_atom": 3, "magnetic_order": "none"}, "run_times": {"this_property": ["Our DFT code, r²SCAN single point with Bader charges (6 atoms, 864 k-points): 16 s on 4 vCPUs (AMD EPYC)."]}}